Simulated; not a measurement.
{"property": "XPS core-level shifts at a defect", "host": "α-Al₂O₃", "formula": "Al2O3", "space_group": "R-3c", "defect": "F on a site of O next to Ga on a site of Al", "symbol": "F_O–Ga_Al(-1)", "charge": -1, "series": ["Core-level shifts of F in α-Al₂O₃", "Core-level shifts of Ga in α-Al₂O₃", "Core-level shifts of the host's atoms around a guest on a site of O next to Ga on a site of Al in α-Al₂O₃"], "method": "Every value is calculated by DFT, and not measured, in the plane-wave PAW program VASP 6.6.1. The cell has 190 sites, on a lattice from r²SCAN in our DFT code, with one mean-value k-point, a cutoff of 410 eV, a finer grid for the density than usual and the PAW files Al_GW, F, Ga_d_GW and O. The start is the lowest state of this charge in an earlier search of many sites, shapes and spins, in r²SCAN and HSE06. Its relaxation is in the meta-GGA r²SCAN, as a closed shell. That state's bonds, charges and core levels are used to choose at most three atoms, within 5.5 Å of the defect. On that structure, r²SCAN, the screened hybrid HSE06 and the GGA PBEsol give each one's binding energy as the difference of two total energies (ΔSCF), without and with a whole core hole. Its electron leaves the cell, the valence electrons relax, and the atoms and the other core electrons are held. The hole has no spin, and there is no spin–orbit coupling. Such an energy holds a constant of the PAW file, so only its shift is given, from a reference in the same supercell. Our own code aligns each cell with the perfect one by its far atoms' core levels, and takes out the potential of a charged defect's images, as Kumagai and Oba's point charges (Phys. Rev. B 89, 195205) in the crystal's calculated static permittivity. Bader charges are from critic2, with the smooth valence density summed in the whole density's basins, so they can differ from all-electron ones. The warm-ups start from neutral atoms' density, which in a charged cell draws a harmless warning from VASP's mixer (BRMIX).", "definitions": "A positive shift is to a higher binding energy. It's that between two peaks of one sample, with one Fermi level, in the limit of few defects. A defect that moves the Fermi level also moves all the peaks together, which isn't counted. A charged defect's own potential is counted, with no screening by free carriers or by a nearby defect of the other sign. The initial-state part is from the Kohn–Sham core level in the ground state, and the screening part is the rest, which is negative where the electrons screen the hole better than at the reference. The final state is the one that an SCF with a closed shell reached, and there are no satellites, widths or intensities. Few atoms lie beside a dilute defect, so a shift doesn't show that its peak could be seen. A small v is a vacancy.", "lab_check": "This method missed its lab check, whose mark was a mean miss of 25%. On 36 shifts of a host's atom with one or two known bonds changed, r²SCAN's mean miss was 0.63 eV, or 56% of the measured shifts' mean size (59% in HSE06 and 52% in PBEsol). Of the 34 that were measured at 0.3 eV or more, it gave 33 the right sign and 1 almost no shift, but it gave the smaller shift of Si–H in silicon the wrong sign. All are lines of O, C, Si, Ge or As, so no metal's line was checked, and none was measured at a lone defect in a bulk crystal. They are of the same bond at a surface, at an interface or in a film, where its strain, screening and charge differ. Our shift was too large in 13 of the 14 where our defect was charged (mostly O–H), and too small in 15 of the 22 where it was neutral. On 6 shifts between two forms of a guest, mostly in heavily doped or implanted samples, r²SCAN's mean miss was 2.55 eV (89%), with every sign right. Most of that miss is from two shifts in SiO₂ between forms of opposite charge, which it made about 2.5 times too large.", "known_error": "In our tests in r²SCAN, a cell about twice as large moved 35 shifts at 16 charged defects by a mean 0.02 eV (1.5% of their mean size) and at most 0.08, and 12 shifts at 6 neutral ones by a mean 0.04 eV (6%) and at most 0.15, at a deep defect in silicon. A cutoff of 600 eV with harder PAW files for the light elements moved 20 shifts by a mean 0.01 eV (0.7%). Like atoms' core levels in the perfect cells differ by up to 0.04 eV, and mostly by under 0.01, so a shift of under 0.1 eV means little. Searching 61 defects again, with three times the random moves, found a lower state at 7 of their 183 stable charges (4%).", "notes": ["In our tests on a few gas molecules, the frozen core of this PAW file for Al put two Al 2p shifts a mean 0.15 eV (12%) off all-electron ΔSCF's in PySCF."], "lines": [{"line": "F 1s", "atom": "F1", "which": "the defect's own F", "neighbours_in_r²SCAN": "3 Al at 1.77 to 2.05 Å, 1 O at 2.21 Å and 1 Ga at 2.31 Å", "Bader_charge_in_r²SCAN_e": -0.96, "against": "the line of F_O(+1) in the same crystal", "shift_eV": {"r²SCAN": -1.99, "HSE06": -1.98, "PBEsol": -1.84}, "agreement_between_methods": "The three methods agree on the sign. They span 0.15 eV, or 8% of their mean size.", "parts_in_r²SCAN_eV": {"initial_state": -1.92, "screening": -0.07}, "alignment_and_images_included_in_r²SCAN_eV": -0.66, "reference_sites_in_r²SCAN": [{"neighbours": "4 Al at 1.94 to 2.18 Å", "Bader_charge_e": -0.94}]}, {"line": "Ga 2p", "atom": "Ga2", "which": "the defect's own Ga", "neighbours_in_r²SCAN": "5 O at 2.02 to 2.49 Å and 1 F at 2.31 Å", "Bader_charge_in_r²SCAN_e": 0.82, "against": "the line of Ga_Al(0) in the same crystal", "shift_eV": {"r²SCAN": -2.44, "HSE06": -2.52, "PBEsol": -2.3}, "agreement_between_methods": "The three methods agree on the sign. They span 0.22 eV, or 9% of their mean size.", "parts_in_r²SCAN_eV": {"initial_state": -2.05, "screening": -0.39}, "alignment_and_images_included_in_r²SCAN_eV": -0.32, "reference_sites_in_r²SCAN": [{"neighbours": "6 O at 1.90 to 2.05 Å", "Bader_charge_e": 1.98}]}, {"line": "Al 2p", "atom": "Al4", "which": "the Al whose bonds the defect changes most, or one of several such, which is on or near a site of its own, 1.9 Å from the nearest part of the defect", "neighbours_in_r²SCAN": "5 O at 1.81 to 1.99 Å and 1 F at 1.90 Å", "Bader_charge_in_r²SCAN_e": 2.52, "against": "the line of Al in the perfect crystal", "shift_eV": {"r²SCAN": 0.1, "HSE06": 0.11, "PBEsol": 0.08}, "agreement_between_methods": "The three methods don't settle the sign, as at least one is within 0.1 eV of zero. They span 0.03 eV.", "parts_in_r²SCAN_eV": {"initial_state": 0.11, "screening": -0.01}, "alignment_and_images_included_in_r²SCAN_eV": -0.3, "reference_sites_in_r²SCAN": [{"neighbours": "6 O at 1.86 to 1.97 Å", "Bader_charge_e": 2.52}]}], "structure_in_r²SCAN": {"shape": "One F lies 0.60 Å from a 4-fold site of O, with 3 Al at 1.77 to 2.05 Å, 1 O at 2.21 Å and 1 Ga at 2.31 Å. One Ga lies 0.41 Å from a 6-fold site of Al, with 5 O at 2.02 to 2.49 Å and 1 F at 2.31 Å. Those two atoms are 2.31 Å apart.", "largest_force_eV_per_Å": 0.03, "triplet_above_the_closed_shell_at_this_structure_and_k_point_eV": 3.14, "nearest_and_most_shifted_atoms": {"columns": "atom, x, y and z (Å from the defect's middle), Bader charge (e), and initial-state shift (eV; Al 2p, F 1s, Ga 2p and O 1s) from its own site in the perfect crystal, or for one of the defect's own atoms from its reference", "rows": ["F1 -0.570 0.973 -0.252 -0.96 -1.92", "Ga2 0.570 -0.973 0.252 +0.82 -2.05", "Al3 0.665 1.922 -1.104 +2.52 -0.01", "Al4 -1.884 0.492 -1.543 +2.52 +0.11", "O5 -0.264 -2.754 -0.205 -1.63 -1.07", "O6 2.537 -0.867 -0.192 -1.62 -1.00", "Al7 -1.825 0.364 1.249 +2.52 -0.04", "O8 -2.650 1.722 -0.183 -1.67 -0.61", "O9 1.308 -2.279 2.039 -1.64 -0.91", "O10 -0.895 1.827 -2.408 -1.68 -0.31", "O11 -0.147 3.345 -0.208 -1.68 -0.29", "O12 1.390 0.375 2.128 -1.65 -1.24", "O13 -1.086 1.901 1.981 -1.68 -0.20", "O14 -1.009 -0.923 2.170 -1.66 -1.20", "O15 -2.496 -0.797 -0.161 -1.69 +0.01", "Al16 -1.819 3.155 0.641 +2.52 -0.14", "Al17 0.563 -0.949 3.200 +2.53 -0.76", "O18 -0.146 -5.091 -0.168 -1.68 -0.70"]}, "references": {"F_O(+1)": "One F lies on a 4-fold site of O, with 4 Al at 1.94 to 2.18 Å.", "Ga_Al(0)": "One Ga lies on a 6-fold site of Al, with 6 O at 1.90 to 2.05 Å."}, "primitive_cell_Å": ["-4.7596 0.0000 0.0000", "2.3798 -4.1219 0.0000", "-2.3798 1.3740 4.3321"], "supercell_matrix": [[-2, -3, -1], [0, 2, -1], [3, 0, -1]], "nearest_image_Å": 12.7}, "run_times": ["r²SCAN relaxation in VASP, with core levels and a triplet's single point, 3 runs (190 atoms): 518 to 721 s each on 16 vCPUs (AMD EPYC, Intel Xeon).", "r²SCAN relaxation of the perfect cell in VASP, with core levels (190 atoms): 185 s on 16 vCPUs (Intel Xeon).", "r²SCAN single point in VASP, and its Bader charges in critic2, 4 runs (190 atoms): 385 to 488 s each on 16 vCPUs (AMD EPYC).", "r²SCAN single points without a core hole and with each, in VASP, from a semilocal warm-up, 5 runs (190 atoms): 323 to 1,075 s each on 16 vCPUs (AMD EPYC, Intel Xeon).", "HSE06 single point without a core hole, in VASP, from a semilocal warm-up, 4 runs (190 atoms): 898 to 1,323 s each on 16 vCPUs (AMD EPYC, Intel Xeon).", "HSE06 single point with a core hole, in VASP, from a semilocal warm-up, 7 runs (190 atoms): 886 to 1,848 s each on 16 vCPUs (AMD EPYC, Intel Xeon).", "PBEsol single points without a core hole and with each, in VASP, from a semilocal warm-up, 5 runs (190 atoms): 172 to 617 s each on 16 vCPUs (AMD EPYC, Intel Xeon).", "PBEsol single point without a core hole, in VASP, from a semilocal warm-up (190 atoms): 137 s on 16 vCPUs (AMD EPYC)."]}